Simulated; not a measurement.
{"formula": "K2CeSb2S6", "space_group": "C2/m", "property": "effective masses", "method": {"name": "r²SCAN+rVV10 without spin–orbit coupling or phonons, as the bare bands' conductivity masses, averaged over each edge's carriers at 300 K", "program": "The DFT code and BoltzTraP2 26.3.1"}, "notes": ["A carrier's mass is the harmonic mean over directions.", "The distance to the next band is the least at one k-point, among the states within 0.1 eV of the edge.", "A density-of-states mass gives the effective density of states at 300 K, and can lie under the conductivity mass where a band isn't parabolic.", "Spin–orbit coupling on its heavy atoms can change the masses markedly.", "Values are capped at 50 mₑ. A heavier mass is only rough, and the interpolation's noise can make it far too light.", "Coordinates of k are in the reciprocal axes of the conventional cell.", "The remaining notes are on the crystal's structure and ground state.", "r²SCAN leaves the 4f electron of trivalent Ce at the Fermi level, which can make an insulator a metal. A partly filled 4f shell has several states in r²SCAN, and a calculation can end in one that is up to 0.1 eV per atom above the lowest.", "Without spin–orbit coupling, a narrow gap in r²SCAN+rVV10 of a compound of Sb, Te, Hg or Tl can be too wide as well as too narrow."], "caution": "Some of these results are doubtful; see the notes after them.", "values": {"electron_mass_mₑ": "over 50", "electron_masses_by_direction_mₑ": {"along a": "over 50", "along b": "over 50", "normal to the ab plane": "over 50"}, "electron_density_of_states_mass_mₑ": 34, "effective_density_of_conduction_states_at_300_K_per_cm3": 4.9e+21, "conduction_bottom_at": "zone-boundary point k = (0, 0, 0.5)", "distance_to_the_next_conduction_band_eV": 0.09, "hole_mass_mₑ": 1.3, "hole_masses_by_direction_mₑ": {"along a": 0.82, "along b": 0.97, "normal to the ab plane": 9.0}, "hole_density_of_states_mass_mₑ": 1.7, "effective_density_of_valence_states_at_300_K_per_cm3": 5.7e+19, "valence_top_at": "zone-boundary point k = (0, 0, 0.5)", "distance_to_the_next_valence_band_eV": 0.44}, "structure": {"cell": {"a": 6.944, "b": 12.079, "c": 7.748, "beta": 107.91}, "sites": [["K", "4g", 0, 0.168, 0], ["Ce", "2c", 0, 0, 0.5], ["Sb", "4h", 0, 0.3313, 0.5], ["S", "4i", 0.2592, 0, 0.2999], ["S", "8j", 0.2324, 0.168, 0.6993]], "relaxed_in": "r²SCAN+rVV10", "starting_structure": "a calculated one from the Alexandria database"}, "ground_state": {"method": "r²SCAN+rVV10", "program": "dft", "energy_above_hull_meV_per_atom": 59, "magnetic_order": "none"}, "notes_on_the_results": {"notes": ["Electrons, whose edge lies at the zone-boundary point k = (0, 0, 0.5): 520 mₑ along a, 620 along b and 13000 normal to the ab plane, with a harmonic mean of 830. Their density-of-states mass, with all bands and valleys, is 33.6 mₑ. At the edge's own wavevector, the next band lies 0.18 eV higher. Among the states within 0.1 eV of the edge, that vertical distance falls to about 0.09 eV.", "HSE06 puts the conduction bottom at zone-boundary point k = (0.5, 0.5, −0.5), so the electrons' masses may differ from these.", "The gap of these bands, 0.63 eV, is well under HSE06's with spin–orbit coupling, 1.35, so their edges may be other states than the real ones, or have other shapes.", "The conduction band may be cerium's 4f, which r²SCAN misplaces.", "The remaining notes are on the crystal's structure and ground state.", "Its Ce comes out tetravalent, with no moment, which is doubtful in a compound without N, O, F or Cl: in our tests Ce was trivalent in all 30 such compounds that had a gap and a measured structure, though most of their formulas ask for that. So the real crystal, if it exists, may have moments on Ce, and then a narrower gap or none, whatever the method's usual error."], "on_the_method": {"known_error": "We have no test on bands as narrow as its electrons', whose masses depend strongly on the functional, and whose real carriers often hop as small polarons."}}, "run_times": {"this_property": ["r²SCAN+rVV10 single point with band energies, 5 runs (11 atoms, 100 k-points): from 9 s (bands at 261 k-points) to 23 s (bands at 320 k-points) on 16 vCPUs, summing to 70 s.", "r²SCAN+rVV10 single point with band energies (11 atoms, 100 k-points, bands at 1 k-point): 12 s on 4 vCPUs (Intel Xeon).", "BoltzTraP2, band interpolation and Boltzmann transport (11 atoms, 9 bands, 561 irreducible k-points): 9 s on 4 vCPUs (AMD EPYC).", "Together these used 20 vCPU-minutes."]}}